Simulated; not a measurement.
{"formula": "Tl2HgSnCl4", "space_group": "C2/m", "property": "refractive index and optical absorption", "method": {"name": "r²SCAN+rVV10 by independent particles, moved to HSE06's gap, without excitons, local fields, phonons or spin–orbit coupling", "program": "dft", "known_error": "In our tests on 54 crystals with direct gaps over 1.2 eV, it missed the refractive index measured below the gap by 3% on average, while Abbe numbers were about a quarter too high, and absorption near the edge was often only half the measured."}, "notes": ["If p, d or f levels of Tl and Hg form a band edge, spin–orbit coupling mixes them, which can shrink the spread between polarisations.", "The onsets share the error of HSE06's gap. In our tests on 150 semiconductors to which it gave 1 to 4 eV, HSE06 missed the measured gap by 0.3 eV on average, and was up to about 1 eV too narrow in ionic ones.", "If this is a halide perovskite, its gap with the coupling is far too narrow: in our tests by 0.5 eV with germanium, and in static cubic cells by 1.1 to 2.1 with tin and 1.5 with lead.", "Coordinates of k are in the reciprocal axes of the conventional cell.", "The remaining notes are on the crystal's structure and ground state.", "Without spin–orbit coupling, the gap in r²SCAN+rVV10 of a halide of Tl or Pb is typically about 10% too narrow.", "With spin–orbit coupling a gap in r²SCAN+rVV10 is usually too narrow, so it needn't be nearer the real one than the gap without."], "caution": "Some of these results are doubtful; see the notes after them.", "structure": {"cell": {"a": 12.806, "b": 4.343, "c": 8.909, "beta": 110.51}, "sites": [["Tl", "4i", 0.3072, 0, 0.7966], ["Hg", "2a", 0, 0, 0], ["Sn", "2d", 0, 0.5, 0.5], ["Cl", "4i", 0.1252, 0, 0.4369], ["Cl", "4i", 0.3544, 0, 0.18]], "relaxed_in": "r²SCAN+rVV10", "starting_structure": "a calculated one from the Alexandria database"}, "values": {"refractive_index_at_long_wavelengths": 2.35, "electronic_permittivity": 5.5, "refractive_index_at_589_nm": 2.52, "refractive_index_at_589_nm_by_polarisation": {"at 26° from c": 2.38, "at 47° from a": 2.59, "along b": 2.6}, "birefringence_at_long_wavelengths": 0.164, "birefringence_at_589_nm": 0.225, "abbe_number": null, "onset_of_direct_absorption_at_1_per_μm_eV": 2.57, "onset_above_band_gap_eV": 0.49, "onset_of_direct_absorption_at_10_per_μm_eV": 3.51, "direct_absorption_at_589_nm_per_μm": 0, "efficiency_of_an_ideal_solar_cell_0.5_μm_thick_by_direct_absorption_percent": 8.3}, "ground_state": {"method": "r²SCAN+rVV10", "program": "dft", "energy_above_hull_meV_per_atom": 57, "magnetic_order": "none"}, "notes_on_the_results": {"notes": ["Every transition is moved up by 0.43 eV, which makes the least direct gap 2.53 eV, as in HSE06. The band gap in HSE06 is 2.08 eV, and without phonons nothing is absorbed between the two.", "The transition across r²SCAN+rVV10's least direct gap, at the zone-boundary point k = (0.5, 0.5, −0.5), is allowed: its Kane energy 2|p|²/m is 1.28 eV, as a mean over polarisations.", "Some polarisation reaches 1 per μm at 2.54 eV, and at 2.82 eV all of them do, a spread of 0.28 eV. The first polarisation lies along b and the last at 6° from a, 90° apart.", "Up to 10 eV, the mean ε₂, smoothed by 0.1 eV, has peaks of 6.0 at 4.0 eV, 8.5 at 4.9 eV and 5.9 at 7.2 eV.", "The mean index rises by 0.2139 from 656 to 486 nm, for an Abbe number of 7.1, which doesn't count, since the crystal absorbs at or near those wavelengths.", "Sunlight (AM1.5G) offers 12.8 mA/cm² above the band gap of 2.08 eV, of which a film 500 nm thick on a mirror, with no reflection at its front, absorbs 5.1 by direct transitions. With only the radiative loss of a perfect absorber with that gap, a film's efficiency would be 8.3%. With so indirect a gap a real film also absorbs with a phonon's help, as silicon does, and could be far more efficient.", "Spin–orbit coupling, which is left out, narrows the least direct gap by 0.15 eV, and may move the onsets by as much."]}, "run_times": {"this_property": ["HSE06 single point with band energies (8 atoms, 36 k-points, bands at 4 k-points): 9 s on 16 vCPUs (Intel Xeon).", "r²SCAN+rVV10 single point with independent-particle optics (8 atoms, 100 k-points, 86 bands, k·p interpolation between the k-points): 66 s on 4 vCPUs (Intel Xeon).", "r²SCAN+rVV10 single point with independent-particle optics (8 atoms, 100 k-points, 1 k-point for the optics, 16 empty bands): 33 s on 4 vCPUs (Intel Xeon).", "Together these used 9.0 vCPU-minutes."]}}